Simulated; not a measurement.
{"formula": "Bi2Sb3", "space_group": "Cm", "property": "Mössbauer parameters", "of": {"nucleus": "121Sb"}, "method": {"name": "r²SCAN+rVV10", "program": "dft", "known_error": "These runs use's own PAW data, which differ from the ground state's."}, "notes": ["The parameters are for atoms at rest. Velocities are for the γ ray of 37.13 keV. The coupling is eQVzz, for the ground level's tabulated quadrupole moment Q of −543 mb (Stone, IAEA, INDC(NDS)-0833, 2021). A site's number counts its element's sites in the structure's order.", "Spin–orbit coupling is left out, which can move the gradients at and beside Bi and Sb. In our tests it moved some heavy elements' by next to nothing, and Bi's in Bi₂Se₃ by over half.", "Where the asymmetry is near 1, the signs and Vzz's axis say little."], "caution": "The crystal's structure or ground state is in some doubt; see the notes after the results.", "values": {"sites": {"Sb1": {"isomer_shift_mm_per_s": -2.96, "quadrupole_coupling_mm_per_s": 3.09, "Vzz_1e21_V_per_m2": -7.05, "asymmetry": 0.19, "Vzz_axis": "at 46° to its shortest bond (to Sb)"}, "Sb2": {"isomer_shift_mm_per_s": -2.15, "quadrupole_coupling_mm_per_s": -3.27, "Vzz_1e21_V_per_m2": 7.46, "asymmetry": 0.97, "Vzz_axis": "at 16° to its shortest bond (to Sb)"}, "Sb3": {"isomer_shift_mm_per_s": -2.14, "quadrupole_coupling_mm_per_s": 2.8, "Vzz_1e21_V_per_m2": -6.38, "asymmetry": 0.61, "Vzz_axis": "at 69° to its shortest bond (to Sb)"}, "Sb4": {"isomer_shift_mm_per_s": -2.02, "quadrupole_coupling_mm_per_s": 2.5, "Vzz_1e21_V_per_m2": -5.69, "asymmetry": 0.21, "Vzz_axis": "at 56° to its shortest bond (to Bi)"}}, "mean_isomer_shift_mm_per_s": -2.24}, "structure": {"cell": {"a": 7.637, "b": 22.05, "c": 4.645, "beta": 123.2}, "sites": [["Bi", "4b", 0, 0.0998, 0], ["Bi", "4b", 0.001, 0.3013, -0.0004], ["Sb", "2a", 0.5058, 0, 0.0121], ["Sb", "2a", 0.9611, 0, 0.4013], ["Sb", "4b", 0.4698, 0.0972, 0.4015], ["Sb", "4b", 0.4694, 0.2992, 0.4031]], "relaxed_in": "r²SCAN+rVV10", "starting_structure": "a guess, made by putting other elements into another crystal's structure, and relaxing or resizing it with learned potentials"}, "ground_state": {"method": "r²SCAN+rVV10", "program": "dft", "energy_above_hull_meV_per_atom": null, "magnetic_order": "none"}, "notes_on_the_results": {"notes": ["By Löwdin's projections in the DFT code, Sb1's valence shell holds 1.80 s and 3.12 p electrons, of which the p orbital along the axis of Vzz holds 1.11 electrons, and the two across it 1.01 each on average; Sb2's valence shell holds 1.78 s and 3.29 p electrons, of which the p orbital along the axis of Vzz holds 1.04 electrons, and the two across it 1.13 each on average; Sb3's valence shell holds 1.78 s and 3.29 p electrons, of which the p orbital along the axis of Vzz holds 1.16 electrons, and the two across it 1.07 each on average. These counts move charge from anions to cations, so they compare only between sites with like neighbours, and to about 0.03 electron. In our tests an imbalance of under 0.2 electron followed the gradient poorly. In a few test crystals an s electron was worth about −19 mm/s of shift, and a p electron +1.", "The isomer shift is against InSb, from the density at the nucleus by a straight line that is fitted to the measured shifts of 16 sites. How well it ranks similar crystals hasn't been tested.", "The remaining notes are on the crystal's structure and ground state.", "The ground state's bands, in r²SCAN+rVV10, touch or overlap only slightly, and that functional can close a real gap.", "We don't give the energy above the hull, which is in doubt."]}, "run_times": {"this_property": ["r²SCAN+rVV10 single point with electric field gradients (10 atoms, 1,296 k-points): 1.7 min on 16 vCPUs (Intel Xeon).", "r²SCAN+rVV10 single point with electric field gradients on a coarser k-mesh as a check (10 atoms, 560 k-points): 2.3 min on 4 vCPUs (Intel Xeon).", "r²SCAN+rVV10 single point (10 atoms, 135 k-points): 20 s on 16 vCPUs (AMD EPYC).", "Together these used 41 vCPU-minutes."]}}